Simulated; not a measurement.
{"series": "Scattering at the faces of Ru (hcp), with one adsorbed Ti in the cell", "what_changes": "the face", "about": "These values are gathered from the members' own records, and the series may have further members that aren't given here. A pair of members is compared in the methods that have both. The methods disagree on it if two put it in opposite orders, each by more than any stated margin, and it's otherwise too close to tell if one is within that margin. Signs are counted likewise. A percentage is null where the mean size is within the margin. Agreement between methods doesn't show that they're right.", "quantities": [{"quantity": "the defect's cross-section, in Å²", "methods_and_checks": ["Plane-wave PAW DFT in the DFT code gave the probabilities with which the face reflects each Bloch state at the Fermi level of a half-infinite crystal into each other one. Boltzmann's equation then gave what that costs a current along the face, with the crystal's own band velocities and one mean free path for all states. Nothing is fitted. Structures were relaxed in r²SCAN (with rVV10 under a sheet), in cells about 1 nm wide, but for steps and ordered layers. A learned potential first relaxed any defects and roughness, and annealed or melted any cover that was laid at random, which may have ordered. All methods share those structures. Faces and their endings were chosen by their geometry, and not by their energies. drift_lost is 0 for a face that keeps every electron's velocity along it, and 1 for a diffuse one, and it passes 1 where electrons are turned back. One minus it is the specularity that gives a thick film the same resistivity under Fuchs' boundary condition on this crystal's own Fermi surface. That isn't the one that the free-electron formula would fit, nor the share that keeps its wavevector. The added resistivity times the thickness is for one such face on a film that is much thicker than the mean free path, and doesn't depend on that path. Both are means over the current's directions in the face, unless one is named. A point defect's cross-section is the rise in drift_lost over the flat bare face's, times the area for each defect. The atoms are frozen. Left out are roughness on scales beyond the cell, any conduction by surface states or by a covering layer itself, collisions while an electron lingers at the face, and a thin film's own quantised bands. This method missed its lab check. The main method differed from 14 measured rises in resistivity of thin single-crystal films, of 6 elemental metals, by a factor of 1.8 on average (all too low), with a guessed roughness or cover and the other face diffuse. In the one magnet it was over fourfold too low. It differed from 12 measured effects of covering or roughening a face by a factor of 2.0 on average, and on differences between one metal's covers did hardly better than predicting none. Nearly all of those measurements are from one laboratory. No compound has a firm check. Earlier calculations of scattering at faces missed too. For adsorbates in eight small cells, a cutoff of 570 eV, a thicker slab and a denser self-consistent mesh each moved drift_lost by at most 1.5%, four times the summed k-points by at most 3% (but one bare face's by 7%), and a deeper and finer relaxation by at most 6%. Cells 1.5 times as wide moved it by at most 3% for four rough faces and by +13% for an oxidised one, and raised four lone adsorbates' cross-sections by 0 to 23%. A smearing of 0.2 eV can itself change a face's reflections. Quantum wave packets, in tight-binding models fitted to DFT, were run on wide unrelaxed films 4 to 10 nm thick, with a lifetime of 15 fs. Their rise over the bulk's resistivity was the following multiple of this model's for the same finite film: 1.07 to 1.4 for rough Cu(111) and Cu(100), 1.4 to 1.6 for rough Rh(111), 1.6 to 2.4 for rough Mo(100), 0.8 to 0.9 for flat Cu(111), 1.2 to 1.3 for flat Rh(111), and 1.6 to 1.9 for flat Mo(100). On flat Cu(100) they gave a rise of 2 to 4%, where this model gives under 0.5%."], "members": [{"member": "Ru(0001)", "note": "It has one in each 101 Å².", "r²SCAN": 40.5, "PBEsol": 40.8, "LAK": 40.8}, {"member": "Ru(10-10), ending in Ru that lies 0.78 Å above the next layer", "note": "It has one in each 92 Å².", "r²SCAN": 23.0, "PBEsol": 23.1, "LAK": 23.3}, {"member": "Ru(11-20)", "note": "It has one in each 80 Å².", "r²SCAN": 7.1, "PBEsol": 7.4, "LAK": 6.8}], "agreement": {"margin": 1.5, "all methods": {"on_each_member's_sign": {"agree": 3, "disagree": 0}, "on_each_pair's_order": {"agree": 3, "disagree": 0}}, "PBEsol against r²SCAN": {"on_each_member's_sign": {"agree": 3, "disagree": 0}, "on_each_pair's_order": {"agree": 3, "disagree": 0}, "mean_difference": 0.233, "mean_absolute_difference_as_percent_of_the_mean_size": 1.0, "mean_absolute_difference_in_changes_between_members_as_percent_of_their_mean_size": 0.6}, "LAK against r²SCAN": {"on_each_member's_sign": {"agree": 3, "disagree": 0}, "on_each_pair's_order": {"agree": 3, "disagree": 0}, "mean_difference": 0.1, "mean_absolute_difference_as_percent_of_the_mean_size": 1.3, "mean_absolute_difference_in_changes_between_members_as_percent_of_their_mean_size": 1.8}}}, {"quantity": "the rise in resistivity times thickness for one defect on each nm², in µΩ cm nm", "methods_and_checks": ["Plane-wave PAW DFT in the DFT code gave the probabilities with which the face reflects each Bloch state at the Fermi level of a half-infinite crystal into each other one. Boltzmann's equation then gave what that costs a current along the face, with the crystal's own band velocities and one mean free path for all states. Nothing is fitted. Structures were relaxed in r²SCAN (with rVV10 under a sheet), in cells about 1 nm wide, but for steps and ordered layers. A learned potential first relaxed any defects and roughness, and annealed or melted any cover that was laid at random, which may have ordered. All methods share those structures. Faces and their endings were chosen by their geometry, and not by their energies. drift_lost is 0 for a face that keeps every electron's velocity along it, and 1 for a diffuse one, and it passes 1 where electrons are turned back. One minus it is the specularity that gives a thick film the same resistivity under Fuchs' boundary condition on this crystal's own Fermi surface. That isn't the one that the free-electron formula would fit, nor the share that keeps its wavevector. The added resistivity times the thickness is for one such face on a film that is much thicker than the mean free path, and doesn't depend on that path. Both are means over the current's directions in the face, unless one is named. A point defect's cross-section is the rise in drift_lost over the flat bare face's, times the area for each defect. The atoms are frozen. Left out are roughness on scales beyond the cell, any conduction by surface states or by a covering layer itself, collisions while an electron lingers at the face, and a thin film's own quantised bands. This method missed its lab check. The main method differed from 14 measured rises in resistivity of thin single-crystal films, of 6 elemental metals, by a factor of 1.8 on average (all too low), with a guessed roughness or cover and the other face diffuse. In the one magnet it was over fourfold too low. It differed from 12 measured effects of covering or roughening a face by a factor of 2.0 on average, and on differences between one metal's covers did hardly better than predicting none. Nearly all of those measurements are from one laboratory. No compound has a firm check. Earlier calculations of scattering at faces missed too. For adsorbates in eight small cells, a cutoff of 570 eV, a thicker slab and a denser self-consistent mesh each moved drift_lost by at most 1.5%, four times the summed k-points by at most 3% (but one bare face's by 7%), and a deeper and finer relaxation by at most 6%. Cells 1.5 times as wide moved it by at most 3% for four rough faces and by +13% for an oxidised one, and raised four lone adsorbates' cross-sections by 0 to 23%. A smearing of 0.2 eV can itself change a face's reflections. Quantum wave packets, in tight-binding models fitted to DFT, were run on wide unrelaxed films 4 to 10 nm thick, with a lifetime of 15 fs. Their rise over the bulk's resistivity was the following multiple of this model's for the same finite film: 1.07 to 1.4 for rough Cu(111) and Cu(100), 1.4 to 1.6 for rough Rh(111), 1.6 to 2.4 for rough Mo(100), 0.8 to 0.9 for flat Cu(111), 1.2 to 1.3 for flat Rh(111), and 1.6 to 1.9 for flat Mo(100). On flat Cu(100) they gave a rise of 2 to 4%, where this model gives under 0.5%."], "members": [{"member": "Ru(0001)", "note": "It has one in each 101 Å².", "r²SCAN": 2.9, "PBEsol": 2.93, "LAK": 2.93}, {"member": "Ru(10-10), ending in Ru that lies 0.78 Å above the next layer", "note": "It has one in each 92 Å².", "r²SCAN": 1.55, "PBEsol": 1.57, "LAK": 1.58}, {"member": "Ru(11-20)", "note": "It has one in each 80 Å².", "r²SCAN": 0.55, "PBEsol": 0.57, "LAK": 0.53}], "agreement": {"margin": 0.2, "all methods": {"on_each_member's_sign": {"agree": 3, "disagree": 0}, "on_each_pair's_order": {"agree": 3, "disagree": 0}}, "PBEsol against r²SCAN": {"on_each_member's_sign": {"agree": 3, "disagree": 0}, "on_each_pair's_order": {"agree": 3, "disagree": 0}, "mean_difference": 0.0233, "mean_absolute_difference_as_percent_of_the_mean_size": 1.4, "mean_absolute_difference_in_changes_between_members_as_percent_of_their_mean_size": 0.4}, "LAK against r²SCAN": {"on_each_member's_sign": {"agree": 3, "disagree": 0}, "on_each_pair's_order": {"agree": 3, "disagree": 0}, "mean_difference": 0.0133, "mean_absolute_difference_as_percent_of_the_mean_size": 1.6, "mean_absolute_difference_in_changes_between_members_as_percent_of_their_mean_size": 2.1}}}]}